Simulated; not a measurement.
{"formula": "C4H14Br4N2Pb", "space_group": "P-1", "property": "surface energy and band edges", "of": {"face": "(0 0 1)", "terminations": ["2 H, with 2 H at 0.53 Å and N at 0.77 Å beneath it as cut", "2 Br, with 2 Pb at 0.54 Å, 2 Br at 1.08 Å, 2 H at 2.25 Å, 2 H at 2.78 Å and N at 3.02 Å beneath it as cut"]}, "method": {"name": "r²SCAN+rVV10 on a slab, with HSE06 for the band edges that are marked so", "program": "dft", "known_error": "In our tests on ten faces, ionisation energies were on average 0.4 eV off in HSE06 and 0.8 in r²SCAN, and up to 1.1 and 1.7 too low (MgO), and seven faces' affinities 0.3 and 0.4 eV off on average, and up to 0.9 and 1.2; the surface energy is untested."}, "notes": ["Layers, chains or molecules can stay where the learned potential left them, with forces under the limit, so the outer atoms' moves are unsure.", "The cut breaks 3.0 Pb–Br (2.99 to 3.01 Å) bonds per nm², besides 3.0 H–Br (2.42 to 2.46 Å) contacts, for the two new faces together.", "The slab's two sides differ, so its energy and stress are their means, and any pair of numbers is in the order of the terminations.", "The slab is bare and stoichiometric. A learned potential (PET-OMat) chose its cut and starting positions, from which r²SCAN+rVV10 relaxed it, with its middle held. A reconstruction may have been missed.", "The remaining notes are on the crystal's structure and ground state.", "Without spin–orbit coupling, the gap in r²SCAN+rVV10 of a halide of Tl or Pb is typically about 10% too narrow.", "With spin–orbit coupling a gap in r²SCAN+rVV10 is usually too narrow, so it needn't be nearer the real one than the gap without."], "values": {"mean_surface_energy_J_per_m2": 0.26, "ionisation_energy_eV": [5.3, 6.18], "electron_affinity_eV": [2.42, 3.3], "ionisation_energy_hse06_eV": [5.54, 6.39], "electron_affinity_hse06_eV": [2.29, 3.14], "mean_tensile_surface_stress_averaged_over_directions_N_per_m": 0.1, "outer_atoms_move_out_from_slab_middle_A": [{"H": -0.11}, {"Br": -0.19}]}, "structure": {"cell": {"a": 7.983, "b": 8.365, "c": 10.508, "alpha": 78.48, "beta": 70.29, "gamma": 89.08}, "sites": [["N", "2i", 0.0865, 0.4929, 0.7442], ["N", "2i", 0.3509, 0.9966, 0.2641], ["H", "2i", 0.0285, 0.4693, 0.2754], ["H", "2i", 0.0743, 0.3673, 0.7712], ["H", "2i", 0.0918, 0.5397, 0.8263], ["H", "2i", 0.1325, 0.734, 0.5108], ["H", "2i", 0.2127, 0.8001, 0.6296], ["H", "2i", 0.2217, 0.947, 0.2948], ["H", "2i", 0.2583, 0.4647, 0.551], ["H", "2i", 0.3443, 0.1209, 0.2342], ["H", "2i", 0.3631, 0.5318, 0.6574], ["H", "2i", 0.3624, 0.034, 0.4509], ["H", "2i", 0.4268, 0.9515, 0.1797], ["H", "2i", 0.4495, 0.7097, 0.3589], ["H", "2i", 0.4291, -0.0092, 0.6744], ["H", "2i", 0.4734, 0.2394, 0.5163], ["Pb", "1a", 0, 0, 0], ["Pb", "1e", 0.5, 0.5, 0], ["C", "2i", 0.2419, 0.7231, 0.5525], ["C", "2i", 0.2495, 0.5471, 0.6211], ["C", "2i", 0.4202, 0.7817, 0.4395], ["C", "2i", 0.4324, 0.9623, 0.3748], ["Br", "2i", 0.0635, 0.1137, 0.6966], ["Br", "2i", 0.2138, 0.7077, 0.9406], ["Br", "2i", 0.2925, 0.3885, 0.3002], ["Br", "2i", 0.3343, 0.206, 0.9478]], "relaxed_in": "r²SCAN+rVV10", "starting_structure": "a measured one from the Crystallography Open Database", "slab": {"atoms": 150, "thickness_A": 29.0, "surface_cell": {"a": 7.98, "b": 8.37, "gamma": 89.1}}}, "ground_state": {"method": "r²SCAN+rVV10", "program": "dft", "energy_above_hull_meV_per_atom": 49, "magnetic_order": "none"}, "notes_on_the_results": {"notes": ["The values leave out spin–orbit coupling, which takes the crystal's gap from 2.88 to 2.08 eV, and can move both band edges.", "Another cut of this face gives 0.35 J/m², as the mean of its two sides."]}, "run_times": {"this_property": ["The learned potential PET-OMat, first guess at the structure, which DFT may not use (50 atoms): 15 s on 4 vCPUs (AMD EPYC).", "The learned potential PET-OMat, screening and relaxations of candidate slabs, 5 runs: from 9 s (at most 128 atoms) to 17 min (at most 128 atoms, 9 faces) on 16 vCPUs, summing to 44 min.", "r²SCAN+rVV10 relaxation in a fixed cell, 11 runs (cell with vacuum): from 52 s (100 atoms, 6 k-points, 7 steps) to 5.4 min (150 atoms, 4 k-points, 16 steps) on 16 vCPUs (Intel Xeon), summing to 35 min.", "r²SCAN+rVV10 single point, 21 runs: from 8 s (50 atoms, 24 k-points) to 2.5 min (250 atoms, 4 k-points, cell with vacuum) on 16 vCPUs, summing to 15 min.", "r²SCAN+rVV10 single point with band energies, 7 runs: from 8 s (50 atoms, 12 k-points, bands at 1 k-point) to 5.1 min (250 atoms, 4 k-points, bands at 14 k-points, cell with vacuum) on 16 vCPUs (Intel Xeon), summing to 19 min.", "HSE06 single point with band energies (50 atoms, 18 k-points, bands at 1 k-point): 34 s on 32 vCPUs (Intel Xeon).", "HSE06 single point, 5 runs (cell with vacuum): from 79 s to 2.6 min (both of those: 150 atoms, 2 k-points) on 16 vCPUs, summing to 9.0 min.", "Together these used 33 vCPU-hours.", "These runs were for 6 cuts of its faces together."]}}